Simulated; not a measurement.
{"formula": "Sr2CuGe2O7", "space_group": "P-42_1m", "property": "Bader charges", "method": {"name": "r²SCAN, with Bader's analysis of the density", "program": "our DFT code", "known_error": "In our tests on over 100 crystals, our DFT code's and VASP's mean charges of an element differed by 0.01 e in the median, and by about 0.3 e at most, in perchlorates, where our DFT code's match a calculation with all the electrons."}, "notes": ["Sites are numbered by element in the order of the structure's list, and are given only where an element's atoms differ by 0.05 e or more.", "A Bader charge is not an oxidation state: in a salt it's usually smaller, and in an alloy it also counts how the atoms share the space.", "Our own script averages the atoms' charges, and gives any maximum of the density on a bond between two like atoms of a non-metal or metalloid to those atoms.", "The remaining notes are on the crystal's structure and ground state.", "r²SCAN can choose the wrong magnetic order, or give one to a crystal that really has none."], "caution": "The crystal's structure or ground state is in some doubt; see the notes after the results.", "structure": {"cell": {"a": 8.296, "c": 5.208}, "sites": [["Sr", "4e", 0.1652, 0.6652, 0.4906], ["Cu", "2a", 0, 0, 0], ["Ge", "4e", 0.3595, 0.8595, 0.033], ["O", "2c", 0, 0.5, 0.8281], ["O", "4e", 0.3656, 0.8656, 0.7025], ["O", "8f", 0.0853, 0.1809, 0.8131]], "relaxed_in": "r²SCAN", "starting_structure": "a calculated one from the Materials Project"}, "values": {"mean_charges_e": {"Sr": 1.68, "Cu": 1.21, "Ge": 2.4, "O": -1.34}, "charges_of_unlike_sites_e": {"O1": -1.38, "O2": -1.36, "O3": -1.31}, "mean_basin_volumes_Å3": {"Sr": 17.9, "Cu": 11.4, "Ge": 8.3, "O": 16.4}}, "ground_state": {"method": "r²SCAN", "program": "our DFT code", "energy_above_hull_meV_per_atom": 49, "magnetic_order": "antiferromagnetic"}, "notes_on_the_results": {"notes": ["The remaining notes are on the crystal's structure and ground state.", "Without a U, the gap in r²SCAN of a compound with moments on an open d shell can be several times too narrow."]}, "run_times": {"this_property": ["Our DFT code, r²SCAN single point with Bader charges (24 atoms, 175 k-points, spin-polarised): 66 s on 16 vCPUs (AMD EPYC)."]}}